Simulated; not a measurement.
{"fragment": "Ni(CO)2", "formula": "NiC2O2", "face": "NiSi(010)", "about": "Part of a network of reactions for the thermal atomic layer deposition of NiSi on itself. The slab was cut from the crystal at rev-vdW-DF2's lattice (a = 5.156, b = 3.364, c = 5.600 Å), and is 6.7 Å thick, with its lowest 40% of atoms held and Ni and Si outermost. In rev-vdW-DF2 its surface energy is 16% above that of the lowest face that was tried, (111), at chemical potentials midway between those of the film's equilibria with its two neighbouring solids. In rev-vdW-DF2's tests of this slab with Cl, CO and an adatom, a finer k-mesh than the energies' moved an energy of adsorption by up to 0.01 eV (0.9%), a wider cell (where the site was the same) by 0.05 eV (3.9%), and more held layers by 0.03 eV (2.3%), where the percentages are of those energies' mean size. Large adsorbates in the wide cell also shift the top atoms sideways, by up to 0.5 Å, which those tests don't cover. ", "method": "Plane-wave PAW DFT. rev-vdW-DF2 made the structures and vibrations, from starts that learned potentials proposed, and r²SCAN+rVV10, optB88-vdW and RPBE are single points on those structures. optB88-vdW is close kin to rev-vdW-DF2, so their agreement shows little, and RPBE has no dispersion, so it binds large fragments too weakly. A star marks what is adsorbed. Each fragment is alone in its cell on a clean face, where a film that grows is crowded and rough. Energies are electronic, with no zero-point energy unless they say so. The slab is Ni40Si40, with its lowest 32 atoms held, in a cell of 1.16 nm² by 22.5 Å, with a dipole correction. Its k-mesh is 2×2 shifted for structures and 3×3 shifted for energies, which are extrapolated from a Gaussian smearing of 0.2 eV. Each energy had a search for lower electronic states. rev-vdW-DF2's also tested for a magnet, and the other methods have spin only where it found one. Free molecules and solids were relaxed in rev-vdW-DF2 too, in cells and meshes of their own, and each method has one cutoff for them and the slab. Atoms count as bonded within 1.22 times the sum of their covalent radii plus 0.1 Å, and hollows of different stacking aren't told apart. Wavenumbers are with the slab held still, so by the reduced mass the stretch of a bond to one of its atoms is too low, by up to about half where that atom is much the lighter.", "search": "The learned potential PET-MAD relaxed 112 starts, which were made by docking it at random sites. It then tried 96 changes to the lowest. Another learned potential relaxed 144 more starts. DFT relaxed 5 of the proposed structures.", "known_errors": ["Against 9 binding energies of H, O and small molecules on Ru, Rh and Ir, derived from measurements, the mean absolute error was 0.33 eV (29% of the mean size) in rev-vdW-DF2, 0.49 (43%) in r²SCAN+rVV10, 0.33 (29%) in optB88-vdW and 0.29 (25%) in RPBE. In rev-vdW-DF2, all of them were too strong. RPBE's error is mostly that of NH₃ and two alkanes, which it binds too weakly or not at all. In rev-vdW-DF2, 7 differences between them of over 0.2 eV (0.61 on average) were 25% off, and 100% had the right sign. So rev-vdW-DF2 missed our pass mark (0.2 eV and 25%, with differences under 50% off and 85% right in sign). Trends between faces are barely tested. No measured case had a halogen, a precursor or a large ligand, or was on Mo or a compound.", "In all 26 whole reactions that were checked against tabulated enthalpies (of metal halides, carbonyls and RuO₄), all four methods put the way from the gaseous precursor to the film too far uphill, by a mean 1.6 to 1.9 eV a molecule (47% to 57% of the mean size). Their spread doesn't show this error, and how it's shared among the steps is unknown.", "A random 75 early fragments were searched again, about three times as hard and from another seed. In rev-vdW-DF2 that found a state over 0.1 eV lower (3% of a mean formation energy) in 6 of them, by at most 0.8 eV. The larger ones among them had had about 50 to 65 starts on PET-MAD, where later ones have 112."], "first_starts_that_became_something_else_on_PET-MAD": {"Ni(CO)* + CO*": 2, "NiC(CO)* + O*": 1}, "formation_energy_eV": {"reaction": "Ni(solid) + 2 CH4(g) + 2 H2O(g) → Ni(CO)2* + 6 H2(g)", "rev-vdW-DF2": 2.4, "r²SCAN+rVV10": 2.79, "optB88-vdW": 2.28, "RPBE": 3.05, "range": "0.77 eV, 29% of their mean size (0.51 eV without RPBE)", "signs": "agree"}, "in_rev-vdW-DF2": {"bonded": "Ni to 2 Ni and 3 Si; C to 1 Ni", "bonds_to_the_slab_Å": {"Ni1–Si(s)": [2.27, 2.32, 2.73], "Ni1–Ni(s)": [2.44, 2.73], "C4–Ni(s)": [1.86]}, "own_bonds_Å": {"Ni1–C2": 1.77, "C2–O3": 1.15, "Ni1–C4": 2.01, "C4–O5": 1.17}, "bader_charge_e": -0.32, "bader_charges_e": {"Ni1": 0.1, "C2": 0.95, "O3": -1.09, "C4": 0.8, "O5": -1.08}, "work_function_eV": {"clean": 5.01, "with_it": 5.19}, "d_band_centre_of_the_bonded_atoms_when_clean_eV": -1.77, "largest_move_of_a_slab_atom_Å": 0.21, "wavenumbers_cm-1": "54 61 62 115 135 170 211 297 381 387 405 455 490 1893 2031", "poses_and_their_eV_above_it_on_the_structures_mesh": [["Ni to 2 Ni and 3 Si; C to 1 Ni", 0.0], ["Ni to 1 Ni and 2 Si; C to 1 Ni", 0.02]], "structure_Å": "Ni1 0.00 0.00 0.91; C2 -0.84 0.61 2.34; O3 -1.37 1.02 3.28; C4 1.25 -1.25 1.87; O5 1.50 -1.43 2.99; Si(s) 1.05 -0.04 -1.61; Si(s) 0.26 2.05 -0.03; Si(s) -1.99 -0.73 -0.02; Ni(s) 1.63 -1.62 0.08; Ni(s) 2.33 1.01 -0.10"}, "run_times": ["a search for a fragment's poses with the learned potential PET-MAD (85 atoms): 1,021 s on 16 vCPUs (Intel Xeon).", "relaxations with a learned potential, and not DFT (85 atoms): 50 s on one shared H100.", "rev-vdW-DF2 relaxation of a slab, 6 runs (80 to 85 atoms): 40 to 567 s each on 16 vCPUs (AMD EPYC, Intel Xeon).", "rev-vdW-DF2 single point on a slab, with a search for lower electronic states, 4 runs (80 to 85 atoms): 25 to 593 s each on 16 vCPUs (AMD EPYC, Intel Xeon).", "r²SCAN+rVV10 single point on a slab, with a search for lower electronic states, 2 runs (80 to 85 atoms): 179 to 243 s each on 16 vCPUs (AMD EPYC, Intel Xeon).", "optB88-vdW single point on a slab, with a search for lower electronic states, 2 runs (80 to 85 atoms): 48 to 65 s each on 16 vCPUs (AMD EPYC, Intel Xeon).", "RPBE single point on a slab, with a search for lower electronic states, 2 runs (80 to 85 atoms): 28 to 36 s each on 16 vCPUs (AMD EPYC).", "rev-vdW-DF2 force constants of an adsorbate by finite differences in the DFT code (85 atoms): 611 s on 16 vCPUs (AMD EPYC)."]}